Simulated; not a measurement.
{"formula": "KH", "space_group": "Fm-3m", "property": "relaxed structure and formation energy", "method": {"name": "r²SCAN", "program": "dft", "known_error": "On compounds other than oxides and halides in our tests, it missed measured formation enthalpies by 0.06 eV per atom and volumes by 1.6% on average."}, "notes": ["A learned potential took the relaxation's first steps, and DFT finished it. No distortion of lower symmetry was looked for, except any that an order of spins or orbitals brings, so the crystal may be unstable against one.", "The hull is built from a list of measured and predicted phases of these elements, in the same method. Most of those were relaxed by a learned potential and then loosely by DFT, which in a few left the potential's cell as it was.", "The formation energy leaves out zero-point energy, which matters with so much hydrogen.", "The formation energy is relative to bcc K and H₂ molecules.", "The gap in r²SCAN is typically 20 to 30% too narrow, by our tests."], "caution": "Some of these results are doubtful; see the notes after them.", "structure": {"cell": {"a": 5.658}, "sites": [["K", "4a", 0, 0, 0], ["H", "4b", 0.5, 0.5, 0.5]], "relaxed_in": "r²SCAN", "before_relaxation": {"source": "a measured one from the Crystallography Open Database", "space_group": "Fm-3m", "cell": {"a": 5.7}, "sites": [["K", "4a", 0, 0, 0], ["H", "4b", 0.5, 0.5, 0.5]]}}, "values": {"formation_energy_eV_per_atom": -0.292, "energy_above_hull_meV_per_atom": 0, "cohesive_energy_eV_per_atom": 1.88, "band_gap_eV": 3.88, "gap_is_direct": true, "least_direct_gap_eV": 3.88, "density_g_per_cm3": 1.47, "volume_Å3_per_atom": 22.64, "magnetic_order": "none", "dimensions_of_bonding": 3, "is_polar": false, "nearest_neighbours_Å": {"K–H": 2.83}, "neighbours": {"K": "6 H at 2.83 Å [KH₆ octahedron]", "H": "6 K at 2.83 Å"}, "lowest_mixture_of_other_formulas": [{"formula": "K6H5", "space_group": "C2/m", "share_of_atoms": 0.917, "formation_energy_eV_per_atom": -0.221, "structure_is_from": "Alexandria"}, {"formula": "H2", "share_of_atoms": 0.083}], "energy_above_that_mixture_meV_per_atom": -90}, "measured": ["Measured at an unlisted temperature: a = 5.700 Å (Wyckoff, Crystal Structures, volume 1, 1963; COD 9008653). The relaxed volume is 2.2% smaller.", "The measured enthalpy of formation is −0.299 eV per atom, at 298 K, from a table of recommended values, taken here to be of the form with space group Fm-3m (assessed by Wagman et al., NBS Technical Note 270-8, 1981).", "The measured bulk modulus is 15.6 ± 1.5 GPa (quoted by Abou Haibeh and Huberman, arXiv:2311.05107, 2023).", "A measured enthalpy of formation is usually for about 298 K, and from the elements in their standard states. It includes zero-point motion and the heat that the compound and its elements take up from 0 K, which a calculated formation energy leaves out.", "Measured: cohesive energy 1.89 eV per atom.", "Measured: density 1.43 g/cm³ (B1).", "Measured: density 1.43 g/cm³ (rock salt, X-ray density).", "Measured: formation enthalpy -14.4 kcal/mol.", "Measured: formation enthalpy -58 kJ/mol (298 K, calorimetry).", "Measured: volume 23.15 Å³/atom (diffraction)."], "notes_on_the_results": {"notes": ["Learned potentials relaxed some other structures of this formula and put them higher, and DFT didn't calculate them, so one may still be lower. The nearest is in space group Pm-3m, and is estimated to lie about 55 meV per atom higher.", "The relaxed crystal is itself among the listed phases, one from the Materials Project, and the Materials Project or the COD lists a sample in its space group.", "No moments survive from a start with parallel spins.", "The band gap is direct, at L."]}, "run_times": {"relaxation_and_ground_state": ["r²SCAN single point (2 atoms, 6×6×6 k-mesh, spin-polarised): 4 s on 4 vCPUs (Intel Xeon).", "r²SCAN relaxation, 2 runs (2 atoms): 3 s (9×9×9 k-mesh, 2 steps) and 5 s (6×6×6 k-mesh, 4 steps) on 4 vCPUs (Intel Xeon).", "r²SCAN single point with band energies, 2 runs (2 atoms, 6×6×6 k-mesh): 1 s (bands at 3 k-points) and 2 s (bands at 53 k-points) on 4 vCPUs.", "Together these used 60 vCPU-seconds."]}}